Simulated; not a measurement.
{"conductor": "IrAl (CsCl type)", "space_group": "Pm-3m (221)", "shape": "a free-standing (110) film", "atoms_in_the_bare_cut's_repeat": "Al14Ir14", "nominal_thickness_nm_at_r²SCAN's_lattice": 2.96, "series": ["The (110) films of IrAl (CsCl type)", "Conductors' bare films of about 3 nm in thickness"], "about": "The ballistic conductance counts the channels that are open along the current, with the atoms at rest. It's the most that this perfect periodic structure could pass, with ideal contacts, and isn't a resistivity: a real line conducts far less once it's longer than a mean free path, and roughness can scatter its surface's states most.", "method": "Plane-wave PAW DFT in VASP, in r²SCAN, PBEsol, RPBE and PBEsol+SOC, at 450 eV, with the datasets Al and Ir, about 15 Å of vacuum and no dipole correction. The structure is r²SCAN's, and in PBEsol and RPBE it's scaled evenly to that method's own bulk volume, without being relaxed again. PBEsol+SOC adds spin–orbit coupling to PBEsol's converged potential, without further self-consistency. The self-consistent run, which gives the work function, has a Gaussian smearing of 0.06 eV, and k-points that span 60 Å or more. In its fixed potential we took the bands and their slopes at 528 k-points in r²SCAN, on a mesh that is 2 times as fine near the Fermi level. Our own script then continued each level linearly across its cell of that mesh, found the chemical potential at 300 K, and averaged the number of open channels over the electrons' energies. The bulk's values are calculated likewise, along the same direction. The nominal thickness is that of a layer that holds the conductor's atoms at the bulk's mean volume for an atom. The excess energy is at 0 K, over as much of the bulk crystal as its atoms make. 1 fΩ m² is 10⁻¹⁵ Ω m², and one quantum is 77.5 µS.", "structure_found_by": "It's a flat cut through the crystal. It keeps r²SCAN's bulk lattice along its plane, in the shortest repeat. PBEsol relaxed all its atoms, both as cut and from a shaken start with no symmetry. The shaken one ended no lower, to within 9 meV, so r²SCAN then relaxed the other. Longer repeats and other packings weren't searched, so it needn't be the lowest form, and a real film might reconstruct or break up. r²SCAN's relaxation has 0.1 eV of smearing, and k-points that span 40 Å or more. With those it also tried a start with parallel moments and one with mixed signs. No moment of 0.1 μB stayed that lowers the cell by 3 meV, so the final runs start with no spin.", "tests": "Our sums gave free electrons' exact conductance within 1% in one, two and three dimensions, but they can miscount at a node or a small gap, usually upwards, unless the mesh there is very fine. Several metals' bulk conductances are within about 1% of those that a second code, our DFT code, gave by another method, and CoSi's and CuAl2's within 3%. A finer mesh moved most tested bulks' by at most about 1%. In seven films, of Cu, Ru, Mo, NiAl, MoP, CoSi and NbAs, a cutoff of 600 eV, 5 Å more vacuum, denser k-points or a finer mesh for the bands moved r²SCAN's conductance by at most 1.1%, its excess energy by 0.4% and its work function by 0.03 eV (0.7%). ", "lab_check": "The conductance hasn't been checked against measurements. The work functions missed our check, on 24 clean faces of ten elements, in films of 1.5 nm or more, against Derry, Kern and Worth's recommended values (as arXiv:1902.07811 quotes them). On average r²SCAN's were 0.28 eV (5.9%) off, PBEsol's 0.20 eV (4.2%) and RPBE's 0.41 eV (8.7%), mostly too low, where our mark was 5%. Their changes between faces were 38 to 43% off, against a mark of 35%, though about 89% had the right sign.", "results": {"r²SCAN": {"ballistic_conductance_along": {"[001]": {"in_quanta_of_2e2_over_h_per_nm_of_width": 15.9, "per_area_of_the_cross_section_per_fOhm_m2": 0.415, "the_bulk's_per_fOhm_m2": 0.322, "over_the_bulk's": 1.29, "quanta_with_the_chemical_potential_shifted_by_eV": {"-0.2": 16.6, "-0.1": 16.1, "+0.1": 15.2, "+0.2": 15.7}, "conductivity_over_the_bulk's_if_all_states_had_one_lifetime": 1.05}, "[1-10]": {"in_quanta_of_2e2_over_h_per_nm_of_width": 9.89, "per_area_of_the_cross_section_per_fOhm_m2": 0.259, "the_bulk's_per_fOhm_m2": 0.306, "over_the_bulk's": 0.844, "quanta_with_the_chemical_potential_shifted_by_eV": {"-0.2": 10.6, "-0.1": 10.0, "+0.1": 9.6, "+0.2": 10.5}, "conductivity_over_the_bulk's_if_all_states_had_one_lifetime": 0.672}}, "density_of_states_at_the_chemical_potential_per_eV_and_atom_of_the_conductor": 0.21, "the_bulk's_density_of_states": 0.181, "work_function_eV": 5.11, "excess_energy_eV_per_atom": 0.111, "excess_energy_per_nominal_surface_J_m2": 1.97}, "PBEsol": {"lengths_scaled_by": 0.9989, "ballistic_conductance_along": {"[001]": {"in_quanta_of_2e2_over_h_per_nm_of_width": 16.4, "per_area_of_the_cross_section_per_fOhm_m2": 0.428, "the_bulk's_per_fOhm_m2": 0.343, "over_the_bulk's": 1.25, "quanta_with_the_chemical_potential_shifted_by_eV": {"-0.2": 17.7, "-0.1": 16.7, "+0.1": 15.9, "+0.2": 17.1}, "conductivity_over_the_bulk's_if_all_states_had_one_lifetime": 1.01}, "[1-10]": {"in_quanta_of_2e2_over_h_per_nm_of_width": 10.6, "per_area_of_the_cross_section_per_fOhm_m2": 0.279, "the_bulk's_per_fOhm_m2": 0.321, "over_the_bulk's": 0.868, "quanta_with_the_chemical_potential_shifted_by_eV": {"-0.2": 11.5, "-0.1": 10.9, "+0.1": 10.5, "+0.2": 11.9}, "conductivity_over_the_bulk's_if_all_states_had_one_lifetime": 0.682}}, "density_of_states_at_the_chemical_potential_per_eV_and_atom_of_the_conductor": 0.222, "the_bulk's_density_of_states": 0.194, "work_function_eV": 5.13, "excess_energy_eV_per_atom": 0.114, "excess_energy_per_nominal_surface_J_m2": 2.02}, "RPBE": {"lengths_scaled_by": 1.0122, "ballistic_conductance_along": {"[001]": {"in_quanta_of_2e2_over_h_per_nm_of_width": 16.2, "per_area_of_the_cross_section_per_fOhm_m2": 0.419, "the_bulk's_per_fOhm_m2": 0.345, "over_the_bulk's": 1.21, "quanta_with_the_chemical_potential_shifted_by_eV": {"-0.2": 17.8, "-0.1": 16.6, "+0.1": 16.0, "+0.2": 18.0}, "conductivity_over_the_bulk's_if_all_states_had_one_lifetime": 0.993}, "[1-10]": {"in_quanta_of_2e2_over_h_per_nm_of_width": 10.5, "per_area_of_the_cross_section_per_fOhm_m2": 0.272, "the_bulk's_per_fOhm_m2": 0.321, "over_the_bulk's": 0.846, "quanta_with_the_chemical_potential_shifted_by_eV": {"-0.2": 11.6, "-0.1": 10.9, "+0.1": 10.5, "+0.2": 12.6}, "conductivity_over_the_bulk's_if_all_states_had_one_lifetime": 0.673}}, "density_of_states_at_the_chemical_potential_per_eV_and_atom_of_the_conductor": 0.233, "the_bulk's_density_of_states": 0.21, "work_function_eV": 4.91, "excess_energy_eV_per_atom": 0.093, "excess_energy_per_nominal_surface_J_m2": 1.6}, "PBEsol+SOC": {"lengths_scaled_by": 0.9989, "ballistic_conductance_along": {"[001]": {"in_quanta_of_2e2_over_h_per_nm_of_width": 15.4, "per_area_of_the_cross_section_per_fOhm_m2": 0.402, "the_bulk's_per_fOhm_m2": 0.326, "over_the_bulk's": 1.23, "quanta_with_the_chemical_potential_shifted_by_eV": {"-0.2": 16.5, "-0.1": 15.7, "+0.1": 15.4, "+0.2": 16.5}, "conductivity_over_the_bulk's_if_all_states_had_one_lifetime": 1.01}, "[1-10]": {"in_quanta_of_2e2_over_h_per_nm_of_width": 9.51, "per_area_of_the_cross_section_per_fOhm_m2": 0.249, "the_bulk's_per_fOhm_m2": 0.307, "over_the_bulk's": 0.812, "quanta_with_the_chemical_potential_shifted_by_eV": {"-0.2": 9.94, "-0.1": 9.81, "+0.1": 9.86, "+0.2": 11.0}, "conductivity_over_the_bulk's_if_all_states_had_one_lifetime": 0.637}}, "density_of_states_at_the_chemical_potential_per_eV_and_atom_of_the_conductor": 0.215, "the_bulk's_density_of_states": 0.198}}, "agreement_on_the_conductance_per_area": {"[001]": {"range_across_methods_as_percent_of_their_mean": 6, "it_is": "above the bulk's in every method"}, "[1-10]": {"range_across_methods_as_percent_of_their_mean": 11, "it_is": "below the bulk's in every method"}}, "inside_the_film": {"about": "In r²SCAN. The shares of the conductance along [001] weigh each state by its projections on the atoms' spheres, which favour d orbitals.", "layers": 14, "spacings_of_the_top_layers_in_the_bulk_and_here_A": [[2.117, 2.145], [2.117, 2.113], [2.117, 2.116]], "percent_of_the_conductance_by_layer_from_the_top": [["AlIr", 14.6], ["AlIr", 9.5], ["AlIr", 6.3], ["AlIr", 4.6], ["AlIr", 4.6], ["AlIr", 5.0], ["AlIr", 5.4], ["AlIr", 5.4], ["AlIr", 5.0], ["AlIr", 4.6], ["AlIr", 4.6], ["AlIr", 6.3], ["AlIr", 9.5], ["AlIr", 14.6]], "surface_states": {"about": "States with over three quarters of their weight within 5 Å of the outermost atoms. We haven't tested which of them are topological.", "percent_of_the_conductance": 37, "percent_of_the_atoms_that_lie_there": 43}}, "structure_in_r²SCAN": {"repeat_A": [[2.994, 0.0, 0.0], [0.0, 4.2342, 0.0]], "currents'_directions": {"[001]": [1.0, 0.0, 0.0], "[1-10]": [0.0, 1.0, 0.0]}, "atoms_A": [["Al", 1.497, 0.0, 7.363], ["Ir", 0.0, 2.117, 7.588], ["Al", 1.497, 2.117, 9.568], ["Ir", 0.0, 0.0, 9.672], ["Al", 1.497, 0.0, 11.71], ["Ir", 0.0, 2.117, 11.755], ["Al", 1.497, 2.117, 13.833], ["Ir", 0.0, 0.0, 13.863], ["Al", 1.497, 0.0, 15.955], ["Ir", 0.0, 2.117, 15.97], ["Al", 1.497, 2.117, 18.074], ["Ir", 0.0, 0.0, 18.08], ["Al", 1.497, 0.0, 20.192], ["Ir", 0.0, 2.117, 20.193], ["Al", 1.497, 2.117, 22.308], ["Ir", 0.0, 0.0, 22.307], ["Al", 1.497, 0.0, 24.426], ["Ir", 0.0, 2.117, 24.42], ["Al", 1.497, 2.117, 26.545], ["Ir", 0.0, 0.0, 26.53], ["Al", 1.497, 0.0, 28.667], ["Ir", 0.0, 2.117, 28.637], ["Al", 1.497, 2.117, 30.79], ["Ir", 0.0, 0.0, 30.745], ["Al", 1.497, 0.0, 32.932], ["Ir", 0.0, 2.117, 32.828], ["Al", 1.497, 2.117, 35.137], ["Ir", 0.0, 0.0, 34.912]]}, "run_times": ["r²SCAN relaxation of a bulk crystal, in VASP, 2 runs (2 atoms): 14 to 30 s each on 16 vCPUs (AMD EPYC, Intel Xeon).", "r²SCAN bands of a bulk crystal, in VASP (2 atoms): 259 s on 16 vCPUs (AMD EPYC).", "PBEsol relaxation of a bulk crystal, in VASP, 2 runs (2 atoms): 6 to 9 s each on 16 vCPUs (AMD EPYC, Intel Xeon).", "PBEsol bands of a bulk crystal, in VASP (2 atoms): 107 s on 16 vCPUs (AMD EPYC).", "RPBE relaxation of a bulk crystal, in VASP, 2 runs (2 atoms): 5 to 11 s each on 16 vCPUs (Intel Xeon).", "RPBE bands of a bulk crystal, in VASP (2 atoms): 81 s on 16 vCPUs (AMD EPYC).", "PBEsol bands with spin–orbit coupling of a bulk crystal, in VASP (2 atoms): 202 s on 16 vCPUs (Intel Xeon).", "PBEsol relaxation of a film, in VASP, 2 runs (28 atoms): 687 to 935 s each on 32 vCPUs (AMD EPYC, Intel Xeon).", "r²SCAN relaxation of a film, in VASP (28 atoms): 1,044 s on 32 vCPUs (AMD EPYC).", "r²SCAN single point of a film, in VASP, 2 runs (28 atoms): 1,851 to 2,048 s each on 32 vCPUs (AMD EPYC, Intel Xeon).", "r²SCAN bands of a film, in VASP (28 atoms): 4,947 s on 32 vCPUs (AMD EPYC).", "r²SCAN single point of a bulk crystal, in VASP (2 atoms): 103 s on 16 vCPUs (AMD EPYC).", "PBEsol bands of a film, in VASP (28 atoms): 1,236 s on 32 vCPUs (AMD EPYC).", "PBEsol single point of a bulk crystal, in VASP (2 atoms): 40 s on 16 vCPUs (AMD EPYC).", "RPBE bands of a film, in VASP (28 atoms): 1,251 s on 32 vCPUs (Intel Xeon).", "RPBE single point of a bulk crystal, in VASP (2 atoms): 69 s on 16 vCPUs (AMD EPYC).", "PBEsol bands with spin–orbit coupling of a film, in VASP (28 atoms): 3,838 s on 32 vCPUs (Intel Xeon)."]}